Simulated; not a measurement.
{"formula": "Cu2ZnGeSe4", "space_group": "I-4", "property": "relaxed structure and ground state", "method": {"name": "r²SCAN-L", "program": "VASP 6.6.1", "in_general": "The crystal is relaxed with density functional theory in VASP, a plane-wave PAW code, using r²SCAN-L, a meta-GGA functional that takes the density's Laplacian in place of the orbitals' kinetic energy, with spin. DFT starts from a learned potential's guess (PET-MAD or PET-OMat) where that lies near the starting structure, and from the starting structure too where the guess goes far. A few collinear magnetic orders are tried wherever a moment survives, and the relaxation keeps the starting symmetry unless such an order lowers it. All this is at 0 K, for perfectly ordered crystals, without zero-point energy, spin–orbit coupling, a Hubbard U or long-range dispersion forces. VASP gives the energies, forces and stresses, and our own optimiser moves the atoms and the cell, with the stress corrected for the finite cutoff. With moments it converges badly in VASP at these settings. In our tests on 16 small magnets a tenth of its runs failed, and only four crystals had a result after four or more hours on 16 CPUs. Four elements that it doesn't take here converged in it to energies that seem too low by over 0.1 eV per atom, and a compound could do the same.", "caveats": ["In our tests this functional took one or more elements, which it isn't run on, to energies that seem too low by over 0.1 eV per atom. A compound could do the same."]}, "structure": {"cell": {"a": 5.626, "c": 11.158}, "sites": [["Cu", "2a", 0, 0, 0], ["Cu", "2c", 0, 0.5, 0.25], ["Zn", "2b", 0, 0, 0.5], ["Ge", "2d", 0, 0.5, 0.75], ["Se", "8g", 0.2462, 0.2455, 0.1255]], "relaxed_in": "r²SCAN-L", "starting_structure": "a calculated one from the Open Quantum Materials Database", "before_relaxation": {"space_group": "I-4", "cell": {"a": 5.679, "c": 11.235}, "sites": [["Cu", "2a", 0, 0, 0], ["Cu", "2c", 0, 0.5, 0.25], ["Zn", "2b", 0, 0, 0.5], ["Ge", "2d", 0, 0.5, 0.75], ["Se", "8g", 0.2434, 0.2463, 0.1252]]}}, "values": {"volume_Å3_per_atom": 22.07, "density_g_per_cm3": 5.46, "formation_energy_eV_per_atom": -0.398, "band_gap_eV": 0.1, "least_direct_gap_eV": 0.1, "magnetic_order": "none"}, "notes_on_the_results": {"notes": ["Relaxed Cu₂ZnGeSe₄: space group I-4, 8 atoms in the primitive cell, 22.07 Å³ per atom, 5.46 g/cm³", "Neighbours: Cu1 has 4 Se at 2.41 Å [CuSe₄ tetrahedron]. Cu2 has 4 Se at 2.43 Å [CuSe₄ tetrahedron]. Zn has 4 Se at 2.46 Å [ZnSe₄ tetrahedron]. Ge has 4 Se at 2.42 Å [GeSe₄ tetrahedron]. Se has 2 Cu at 2.41 and 2.43 Å, 1 Ge at 2.42 Å and 1 Zn at 2.46 Å. The shortest Cu–Cu distance is 3.96 Å, Cu–Zn 3.96 Å, Cu–Ge 3.96 Å and Zn–Ge 3.96 Å.", "Formation energy: −0.398 eV per atom, from fcc Cu (space group Fm-3m), hcp Zn (space group P6_3/mmc), Ge (space group Fd-3m) and trigonal Se (space group P3_121).", "Magnetism: no moments. No lower state came from starting with parallel spins.", "Band gap (r²SCAN-L): 0.10 eV, direct, at Γ."]}, "run_times": {"this_calculation": ["The learned potential PET-MAD, first guess at the structure, which DFT may not use (8 atoms): 13 s on 4 vCPUs (AMD EPYC).", "VASP, r²SCAN-L single point, 3 runs (8 atoms, light settings): from 1.7 min (32 k-points, spin-polarised) to 3.8 min (128 k-points, spin-polarised) on 4 vCPUs, summing to 9.0 min.", "VASP, r²SCAN-L single point (8 atoms, 245 k-points): 3.5 min on 16 vCPUs (Intel Xeon).", "The learned potential PET-OMat, finite-difference Hessian to precondition DFT's relaxation, 2 runs (8 atoms): 9 s each on 4 vCPUs.", "VASP, r²SCAN-L relaxation, 2 runs (8 atoms, 3 steps): 5.5 min (4×4×4 k-mesh) and 9.1 min (128 k-points) on 16 vCPUs (AMD EPYC).", "VASP, r²SCAN-L single point with band energies (8 atoms, 245 k-points, bands at 103 k-points): 6.3 min on 16 vCPUs (AMD EPYC).", "Together these used 7.1 vCPU-hours."]}}